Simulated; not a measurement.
{"formula": "KMn(SeO4)2", "space_group": "P-1", "property": "infrared spectrum", "method": {"name": "r²SCAN, from the harmonic vibrations at Γ and the Born charges, with those charges from Berry phases, and with the electronic permittivity in HSE06", "program": "dft", "known_error": "In our tests of r²SCAN on 200 measured infrared and Raman lines of 41 crystals, half of the frequencies were within 1.6% and nine in ten within 7%, soft ones worst, but no intensity was compared with a measurement; none of those tests was on a magnet."}, "notes": ["In our tests HSE06's electronic permittivity was 5% below the measured one in MnO, and 7 to 25% below PBEsol+U's in four oxides.", "By symmetry, the optical modes are 15Ag, seen in Raman spectra alone; and 18Au, seen in infrared spectra alone.", "Only a few kinds of bond are examined in naming a mode's motion, so it may also stretch others.", "The lines are at their harmonic, transverse frequencies. Stability away from Γ wasn't calculated. Intensities are areas, averaged over directions and for a mole of the formula as it's written. A relative one has the largest as 100, and is null where symmetry forbids the line. Only the main shares of the kinetic energy are given.", "The remaining notes are on the crystal's structure and ground state.", "r²SCAN can choose the wrong magnetic order, or give one to a crystal that really has none."], "caution": "The crystal's structure or ground state is in some doubt; see the notes after the results.", "values": {"infrared_active_lines": 18, "strongest_line_cm-1": 749, "its_intensity_km_per_mol": 2131, "total_intensity_km_per_mol": 6878, "highest_polar_longitudinal_frequency_cm-1": 975, "lines": [{"frequency_cm-1": 72, "symmetry": "Ag", "relative_intensity": null, "raman_active": true, "kinetic_energy": "O 98%", "motion": "turns SeO₄ groups"}, {"frequency_cm-1": 74, "symmetry": "Au", "relative_intensity": 2, "raman_active": false, "kinetic_energy": "K 67%, O 28%"}, {"frequency_cm-1": 87, "symmetry": "Au", "relative_intensity": 0, "raman_active": false, "kinetic_energy": "K 87%"}, {"frequency_cm-1": 107, "symmetry": "Ag", "relative_intensity": null, "raman_active": true, "kinetic_energy": "Se 57%, O 43%", "motion": "shifts SeO₄ groups"}, {"frequency_cm-1": 121, "symmetry": "Au", "relative_intensity": 0, "raman_active": false, "kinetic_energy": "O 67%, K 22%", "motion": "turns SeO₄ groups"}, {"frequency_cm-1": 127, "symmetry": "Ag", "relative_intensity": null, "raman_active": true, "kinetic_energy": "Se 53%, O 47%", "motion": "shifts SeO₄ groups"}, {"frequency_cm-1": 141, "symmetry": "Ag", "relative_intensity": null, "raman_active": true, "kinetic_energy": "O 57%, Se 43%", "motion": "shifts SeO₄ groups"}, {"frequency_cm-1": 145, "symmetry": "Au", "relative_intensity": 4, "raman_active": false, "kinetic_energy": "K 70%, O 21%"}, {"frequency_cm-1": 173, "symmetry": "Au", "relative_intensity": 3, "raman_active": false, "kinetic_energy": "O 77%, K 16%", "motion": "turns SeO₄ groups"}, {"frequency_cm-1": 194, "symmetry": "Au", "relative_intensity": 0, "raman_active": false, "kinetic_energy": "O 79%, Mn 15%", "motion": "turns SeO₄ groups"}, {"frequency_cm-1": 201, "symmetry": "Au", "relative_intensity": 17, "raman_active": false, "kinetic_energy": "Mn 62%, O 32%"}, {"frequency_cm-1": 218, "symmetry": "Ag", "relative_intensity": null, "raman_active": true, "kinetic_energy": "O 96%", "motion": "turns SeO₄ groups"}, {"frequency_cm-1": 274, "symmetry": "Ag", "relative_intensity": null, "raman_active": true, "kinetic_energy": "O 82%, Se 18%"}, {"frequency_cm-1": 278, "symmetry": "Au", "relative_intensity": 22, "raman_active": false, "kinetic_energy": "Mn 53%, O 41%"}, {"frequency_cm-1": 325, "symmetry": "Au", "relative_intensity": 0, "raman_active": false, "kinetic_energy": "O 75%, Mn 18%", "motion": "bends SeO₄ groups"}, {"frequency_cm-1": 327, "symmetry": "Au", "relative_intensity": 6, "raman_active": false, "kinetic_energy": "O 79%", "motion": "bends SeO₄ groups"}, {"frequency_cm-1": 343, "symmetry": "Ag", "relative_intensity": null, "raman_active": true, "kinetic_energy": "O 94%", "motion": "bends SeO₄ groups"}, {"frequency_cm-1": 364, "symmetry": "Au", "relative_intensity": 9, "raman_active": false, "kinetic_energy": "O 53%, Se 30%, Mn 17%", "motion": "bends SeO₄ groups"}, {"frequency_cm-1": 366, "symmetry": "Ag", "relative_intensity": null, "raman_active": true, "kinetic_energy": "O 90%", "motion": "bends SeO₄ groups"}, {"frequency_cm-1": 380, "symmetry": "Ag", "relative_intensity": null, "raman_active": true, "kinetic_energy": "O 78%, Se 22%", "motion": "bends SeO₄ groups"}, {"frequency_cm-1": 385, "symmetry": "Au", "relative_intensity": 12, "raman_active": false, "kinetic_energy": "O 72%, Se 21%", "motion": "bends SeO₄ groups"}, {"frequency_cm-1": 413, "symmetry": "Ag", "relative_intensity": null, "raman_active": true, "kinetic_energy": "O 86%", "motion": "bends SeO₄ groups"}, {"frequency_cm-1": 461, "symmetry": "Au", "relative_intensity": 11, "raman_active": false, "kinetic_energy": "O 61%, Mn 32%", "motion": "stretches Mn–O"}, {"frequency_cm-1": 499, "symmetry": "Ag", "relative_intensity": null, "raman_active": true, "kinetic_energy": "O 87%", "motion": "bends SeO₄ groups"}, {"frequency_cm-1": 525, "symmetry": "Au", "relative_intensity": 12, "raman_active": false, "kinetic_energy": "O 65%, Mn 19%, Se 15%", "motion": "bends SeO₄ groups"}, {"frequency_cm-1": 726, "symmetry": "Ag", "relative_intensity": null, "raman_active": true, "kinetic_energy": "O 84%, Se 16%", "motion": "stretches Se–O antisymmetrically"}, {"frequency_cm-1": 749, "symmetry": "Au", "relative_intensity": 100, "raman_active": false, "kinetic_energy": "O 86%", "motion": "stretches Se–O antisymmetrically"}, {"frequency_cm-1": 816, "symmetry": "Au", "relative_intensity": 74, "raman_active": false, "kinetic_energy": "O 86%", "motion": "stretches Se–O antisymmetrically"}, {"frequency_cm-1": 831, "symmetry": "Ag", "relative_intensity": null, "raman_active": true, "kinetic_energy": "O 82%, Se 18%", "motion": "stretches Se–O antisymmetrically"}, {"frequency_cm-1": 860, "symmetry": "Au", "relative_intensity": 17, "raman_active": false, "kinetic_energy": "O 90%", "motion": "stretches Se–O"}, {"frequency_cm-1": 863, "symmetry": "Ag", "relative_intensity": null, "raman_active": true, "kinetic_energy": "O 97%", "motion": "stretches Se–O"}, {"frequency_cm-1": 932, "symmetry": "Au", "relative_intensity": 30, "raman_active": false, "kinetic_energy": "O 81%, Se 19%", "motion": "stretches Se–O antisymmetrically"}, {"frequency_cm-1": 964, "symmetry": "Ag", "relative_intensity": null, "raman_active": true, "kinetic_energy": "O 78%, Se 22%", "motion": "stretches Se–O antisymmetrically"}]}, "structure": {"cell": {"a": 4.838, "b": 5.012, "c": 7.95, "alpha": 83.02, "beta": 85.35, "gamma": 68.09}, "sites": [["K", "1a", 0, 0, 0], ["Mn", "1b", 0, 0, 0.5], ["Se", "2i", 0.3846, 0.3709, 0.2958], ["O", "2i", 0.2372, 0.2331, 0.4646], ["O", "2i", 0.2435, 0.7758, 0.6859], ["O", "2i", 0.2788, 0.7183, 0.311], ["O", "2i", 0.3149, 0.3054, 0.1135]], "relaxed_in": "r²SCAN", "starting_structure": "a calculated one from the Materials Project"}, "ground_state": {"method": "r²SCAN", "program": "dft", "energy_above_hull_meV_per_atom": 33, "magnetic_order": "antiferromagnetic"}, "notes_on_the_results": {"notes": ["The Born charges, as means over directions and each element's atoms, are 1.29 for K, 3.53 for Mn, 3.82 for Se and −1.56 for O. A line's dipole needn't follow from the mean Born charges, since their principal values run from 2.23 to 4.38 for Mn, from 3.04 to 4.46 for Se and from −3.52 to −0.76 for O.", "The remaining notes are on the crystal's structure and ground state.", "Without a U, the gap in r²SCAN of a compound with moments on an open d shell can be several times too narrow."]}, "run_times": {"this_property": ["r²SCAN finite-difference Γ-point phonons with their ground state (24 atoms, 64 k-points, spin-polarised): 21 min on 16 vCPUs (Intel Xeon).", "r²SCAN single point with Berry-phase polarisation, 37 runs (24 atoms, 175 k-points, spin-polarised): 72 s to 3.3 min each on 16 vCPUs (Intel Xeon), summing to 70 min.", "HSE06 single point (24 atoms, 24 k-points, spin-polarised): 1.9 min on 16 vCPUs (Intel Xeon).", "HSE06 DFPT permittivity and Born charges with their ground state (24 atoms, 24 k-points, further k-points of its own for the field's response, spin-polarised): 17 min on 32 vCPUs (Intel Xeon).", "Together these used 34 vCPU-hours."]}}